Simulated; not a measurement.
{"formula": "PtS2", "space_group": "R-3m", "property": "point defect", "of": {"defect": "interstitial Li"}, "method": {"name": "r²SCAN+rVV10 supercell at one k-point, searched from several starting structures in PBEsol, corrected for its size, and set against HSE06's band edges", "program": "VASP 6.6.1, with our DFT code for the band edges and the permittivity, and pydefect 0.10.1 for the correction"}, "notes": ["Charges from +1 to −1 were calculated, in a supercell of 48 atoms whose images lie 9.8 Å apart. There, at one mean-value k-point, away from Γ, VASP relaxed eight defect structures with PBEsol, and then, with r²SCAN+rVV10, the best at each charge that the defect held. A relaxation stops, often at its first step in the second functional, once it is predicted to gain under 4 meV more in the first or 8 meV in the second, and that gain is counted. One that runs out of steps may have up to 50 meV left. The size correction (after Kumagai and Oba) uses a static permittivity of 6.2 to 15.1 by axis.", "Only the nearest neighbours are listed, so longer bonds may be left out.", "The remaining notes are on the crystal's structure and ground state.", "The gap in r²SCAN+rVV10 is typically 20 to 30% too narrow, by our tests."], "structure": {"cell": {"a": 3.529, "c": 16.569}, "sites": [["Pt", "3a", 0, 0, 0], ["S", "6c", 0, 0, 0.2583]], "relaxed_in": "r²SCAN+rVV10", "starting_structure": "a calculated one from the Open Quantum Materials Database"}, "values": {"host_band_gap_eV": 1.76, "stable_charges": [1, 0], "transition_levels": [{"charges": "+1/0", "above_valence_band_eV": 1.36, "below_conduction_band_eV": 0.4}], "formation_energy_with_fermi_level_at_valence_band_top_eV": {"+1": -0.37, "0": 0.99, "-1": 2.75}, "formation_energy_with_fermi_level_in_mid_gap_eV": 0.51, "growth_for_these_energies": {"favours_the_defect": "most", "chemical_potentials_from_elements_at_0_K_eV": {"Li": -2.13}, "in_equilibrium_with": ["solid PtS from the Materials Project", "solid Li₂S from the Materials Project"]}, "unpaired_electrons": {"+1": 0, "0": 1}, "capture_of_a_carrier": {"charge_before": 0, "captures": "hole", "zero_phonon_line_eV": 1.36, "relaxation_energy_eV": 0.15, "mean_phonon_energy_meV": 40, "huang_rhys_factor": 3.8, "classical_barrier_to_nonradiative_capture_eV": 2.41, "emission_peak_if_radiative_eV": 1.21, "emission_width_at_300_K_eV": 0.23}}, "ground_state": {"method": "r²SCAN+rVV10", "program": "our DFT code", "energy_above_hull_meV_per_atom": 9, "magnetic_order": "none"}, "notes_on_the_results": {"notes": ["Aligned by the mean electrostatic potential, HSE06's valence-band top lies 0.34 eV below r²SCAN+rVV10's, and its conduction-band bottom 0.27 eV above r²SCAN+rVV10's, whose gap is 1.14 eV with the supercell's settings. These values leave out spin–orbit coupling, which widens the ground state's gap by 0.02 eV. Unless it is said below, a deep level stays put while those edges move, so its depth changes by that edge's shift.", "No negative state was found to be stable in the gap (though −1 misses by under 0.01 eV).", "At a charge of +1, it has 6 S at 2.57 Å. At a charge of 0, with one unpaired electron and 48% of the atoms' spin on two Pt, it has 6 S at 2.50 to 2.55 Å.", "From its element at 0 K, whatever else that would form, it costs 2.13 eV less.", "At a charge of 0 the defect can capture a hole from the valence-band top, which frees 1.36 eV. The atoms then move, by 1.2 amu^½ Å in mass-weighted distance, and give 0.15 eV to phonons, so the emission peaks at 1.21 eV. By the forces that set off that motion, the phonons' mean energy is 40 meV, and so the Huang–Rhys factor is 3.8. That makes the band 0.18 eV wide at half its height in the cold, and 0.23 eV at 300 K. The two states' parabolas cross 2.4 eV up, which is the classical barrier to capture without light. Any error in HSE06's gap passes into these energies. Stiff modes rule the phonons' mean energy, so the Huang–Rhys factor is a lower bound. In our tests in GaN, this method's emission peaks were 0.15 to 0.9 eV too low.", "With the Fermi level less than 0.37 eV above the valence-band top its energy is below zero, so it would form until it had pushed the Fermi level back.", "The remaining notes are on the crystal's structure and ground state.", "The crystal lies 9 meV per atom above another structure of this formula, a measured one (COD 1541044) in space group P-3m1."], "on_the_method": {"known_error": "This sort of defect wasn't checked systematically, but donors' levels deeper than 0.1 eV were 0.4 eV from measured ones on average, and anion vacancies' 0.6 eV; formation energies were 0.5 eV off for Schottky and Frenkel pairs, nearly all in halides, and a like calculation of neutral oxygen vacancies was 0.8 eV off."}}, "run_times": {"this_property": ["Our DFT code, r²SCAN single point, 2 runs (3 atoms): 4 s (196 k-points) and 9 s (784 k-points) on 4 vCPUs.", "Our DFT code, r²SCAN single point with band energies, 2 runs (3 atoms, 196 k-points): 4 s (bands at 31 k-points) and 5 s (bands at 100 k-points) on 4 vCPUs (Intel Xeon).", "Our DFT code, HSE06 single point with band energies, 2 runs (3 atoms, 256 k-points): 11 s (bands at 1 k-point) and 16 s (bands at 4 k-points) on 16 vCPUs.", "Our DFT code, r²SCAN single point with band energies (3 atoms, 320 k-points, bands at 4 k-points): 4 s on 4 vCPUs (AMD EPYC).", "Our DFT code, r²SCAN DFPT Γ-point phonons, permittivity and Born charges with their ground state (3 atoms, 392 k-points, further k-points of its own for the field's response): 26 s on 4 vCPUs (Intel Xeon).", "pydefect, finite-size charge corrections, 15 runs: 2 to 4 s each on 4 vCPUs (AMD EPYC), summing to 34 s.", "Its runs, timed or not, include those on the perfect crystal, and any on an element, but not those behind its hull of competing phases."]}}